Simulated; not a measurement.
{"formula": "Rb4CdCl6", "space_group": "R-3c", "property": "spin–orbit splittings at the band edges", "method": {"name": "r²SCAN with spin–orbit coupling", "program": "dft", "known_error": "In our tests on 11 semiconductors with no atom heavier than tellurium, r²SCAN's split-off energies were typically 5% under the measured ones (in Carrier and Wei, arXiv:cond-mat/0403409), while its gaps are usually too narrow, and its spin splittings have had only one test against measurement (Sakano et al., arXiv:1205.3005)."}, "notes": ["The bands, and so the gap, were made self-consistent with spin–orbit coupling, with no atom moved.", "The crystal has an inversion, which with time reversal keeps every level twofold, so no band's spins are split.", "Coordinates of k are in the reciprocal axes of the conventional cell.", "The remaining notes are on the crystal's structure and ground state.", "The gap of a halide in r²SCAN+rVV10 is typically 25 to 35% too narrow, by our tests."], "structure": {"cell": {"a": 12.319, "c": 15.5}, "sites": [["Rb", "6a", 0, 0, 0.25], ["Rb", "18e", 0.374, 0, 0.25], ["Cd", "6b", 0, 0, 0], ["Cl", "36f", 0.0281, 0.1884, 0.401]], "relaxed_in": "r²SCAN+rVV10", "starting_structure": "a measured one from the Crystallography Open Database"}, "values": {"r²SCAN_gap_without_the_coupling_eV": 4.74, "r²SCAN_gap_with_the_coupling_eV": 4.74, "valence_top_at": "zone-boundary point k = (0, 0.5, 1)", "conduction_bottom_at": "Γ", "valence_spin_splitting_meV": 0, "valence_spin_splitting_coefficient_α_eV_Å": 0, "conduction_spin_splitting_meV": 0, "conduction_spin_splitting_coefficient_α_eV_Å": 0}, "ground_state": {"method": "r²SCAN+rVV10", "program": "dft", "energy_above_hull_meV_per_atom": 0, "magnetic_order": "none"}, "notes_on_the_results": {"notes": ["Without the coupling, neither edge is a threefold level that lies clear of the other bands, so no split-off energy is given."]}, "run_times": {"this_property": ["r²SCAN single point, 2 runs (22 atoms): 16 s (3×3×3 k-mesh) and 30 s (54 k-points) on 4 vCPUs (AMD EPYC).", "r²SCAN single point with band energies (22 atoms, 3×3×3 k-mesh, bands at 28 k-points): 12 s on 16 vCPUs (AMD EPYC).", "r²SCAN single point with band energies (22 atoms, 3×3×3 k-mesh, bands at 9 k-points): 21 s on 4 vCPUs (AMD EPYC).", "r²SCAN+SOC single point with band energies (22 atoms, 3×3×3 k-mesh, with a search for the band edges over many further k-points): 30 s on 16 vCPUs (AMD EPYC).", "Together these used 16 vCPU-minutes."]}}